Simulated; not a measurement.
{"formula": "MgCoIn2", "space_group": "Cmcm", "property": "magnetic ordering temperature, exchange couplings and magnons", "method": {"name": "r²SCAN linear response, with a classical Monte Carlo", "program": "The DFT code and UppASD 6.0.2"}, "notes": ["These values belong to the calculated collinear order, which may well not be the real one, and another order would have others.", "The spins are turned slightly, with all the electrons free to relax, and the energy is mapped on E = −Σ J e·e over pairs of unit vectors, so a positive J favours parallel spins.", "The Curie–Weiss temperature is much rougher than an ordering temperature, and can have the wrong sign where couplings compete.", "A coupling's neighbours are the number of such pairs that an atom of its first site has, on average.", "The remaining notes are on the crystal's structure and ground state.", "r²SCAN puts the magnetic metals Cr, Fe and Co too low in energy beside many of their compounds, so one that has been made can seem unstable, most of all where that element is among its competing phases.", "r²SCAN can give a metal moments that are too large, or that the real one lacks, and can choose the wrong order."], "caution": "Some of these results are doubtful; see the notes after them.", "values": {"curie_temperature_K": 263, "mean_field_temperature_K": 366, "curie_weiss_temperature_K": 366, "model_keeps_the_order": true, "magnon_bandwidth_meV": 372, "spin_wave_stiffness_meV_Å2": 556, "exchange_stiffness_pJ_per_m": 2.9, "mean_spins_with_what_they_induce_μB": {"Co": 1.0}, "chief_couplings": [{"pair": "Co–Co", "distance_Å": 3.51, "neighbours": 2, "J_meV": 25.5}, {"pair": "Co–Co", "distance_Å": 4.63, "neighbours": 4, "J_meV": 2.4}, {"pair": "Co–Co", "distance_Å": 5.39, "neighbours": 4, "J_meV": 5.0}, {"pair": "Co–Co", "distance_Å": 6.41, "neighbours": 2, "J_meV": 5.5}, {"pair": "Co–Co", "distance_Å": 6.79, "neighbours": 4, "J_meV": 2.2}, {"pair": "Co–Co", "distance_Å": 7.02, "neighbours": 2, "J_meV": -5.1}, {"pair": "Co–Co", "distance_Å": 8.54, "neighbours": 2, "J_meV": -3.0}]}, "structure": {"cell": {"a": 3.512, "b": 10.184, "c": 8.54}, "sites": [["Mg", "4c", 0, 0.059, 0.25], ["Co", "4c", 0, 0.7654, 0.25], ["In", "8f", 0, 0.3606, 0.0487]], "relaxed_in": "r²SCAN", "starting_structure": "a calculated one from the Alexandria database"}, "ground_state": {"method": "r²SCAN", "program": "dft", "energy_above_hull_meV_per_atom": 85, "magnetic_order": "ferromagnetic"}, "notes_on_the_results": {"notes": ["In this calculation it is a metal.", "All of one atom's couplings add up to: Co +94.5 meV. The model fades them out between 12 and 24 Å, and each sum is of the faded ones, though the chief couplings are given whole.", "In the model this order is stable against every small turn, so no spiral, canting or other order lies lower.", "Moments this small change their size as they turn, which the model leaves out, so the temperatures may be wrong by a factor of two or more.", "The magnons are from linear spin-wave theory without anisotropy. Their stiffness is the geometric mean of three principal values that run from 330 to 1100 meV Å². The higher magnons would be broadened by the electrons' spin flips. The model holds these small moments at a fixed size, so its magnons may be far off.", "The response is on a k-mesh of 648 points, with a smearing of 0.1 eV.", "A metal's distant couplings converge slowly. In our test on 142 metals of up to 16 atoms, by the force theorem, a k-mesh 1.5 times as fine, with the couplings faded out by 36 Å, changed the mean-field temperature by a median 1%. It changed those stiffnesses and magnon speeds that we would give as values by a median 3%, and one in ten by over 14%, and it reversed the order's stability against small turns in 9 of the metals."]}, "run_times": {"this_property": ["r²SCAN single point (8 atoms, 96 k-points, spin-polarised, light settings): 9 s on 4 vCPUs (Intel Xeon).", "r²SCAN single point with exchange couplings (8 atoms, 648 k-points, spin-polarised): 4.2 min on 8 vCPUs (Intel Xeon).", "UppASD, classical Heisenberg Monte Carlo temperature scan with the model's ground state and spin waves (2 spins and 760 couplings per cell, supercells of some thousands of spins): 5.8 min on 2 vCPUs (AMD EPYC).", "Together these used 46 vCPU-minutes."]}}